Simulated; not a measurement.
{"formula": "Hg5Se4S", "space_group": "R3m", "property": "orbital make-up of the electronic states", "method": {"name": "r²SCAN+rVV10, with Löwdin's projections of the states", "program": "our DFT code", "known_error": "In our tests on 61 crystals, our DFT code and VASP agreed within 0.05 eV on a centre and 1 point on a share nine times in ten, but another choice of orbitals often changes a share by 10 to 60% of itself, and typically moves a centre by 0.1 eV, or by 0.3 for an early metal's d and 0.7 for a metal's p."}, "notes": ["Our DFT code projects the states on free atoms' orbitals, made orthogonal by Löwdin's method, and our own script averages over energy, so counts and shares are approximate.", "A shell's centre is the mean energy of the middle 80% of its filled states, over all its element's atoms, and its marks are the means around their 10% and 90% points. Its count includes its share of the bonds, so a formally empty shell has one too.", "Energies are from the Fermi level, and states are counted down to −17 eV. A shell may have gaps between its marks, so its centre is a mean and needn't be a level. Weight in a distant band can pull a mark far out, and the centre too.", "Densities of states are of both spins, and are converged to about 5%, except beside narrow peaks and in dips. Those at the Fermi level are averaged over about 0.1 eV, so beside a steep edge they take in its tail.", "The rest of the states lies in shells that aren't named, such as most elements' outer s, or in no orbital, as between the atoms. Most metals' empty p shells aren't projected on, so their neighbours' counts and shares take in part of that weight.", "These states are calculated without spin–orbit coupling, which would split Hg 5d and Se 4p."], "caution": "The crystal's structure or ground state is in some doubt; see the notes after the results.", "structure": {"cell": {"a": 4.307, "c": 52.841}, "sites": [["Hg", "3a", 0, 0, 0], ["Hg", "3a", 0, 0, 0.1977], ["Hg", "3a", 0, 0, 0.3956], ["Hg", "3a", 0, 0, 0.5987], ["Hg", "3a", 0, 0, 0.7966], ["Se", "3a", 0, 0, 0.1475], ["Se", "3a", 0, 0, 0.5485], ["Se", "3a", 0, 0, 0.7464], ["Se", "3a", 0, 0, 0.9495], ["S", "3a", 0, 0, 0.3473]], "relaxed_in": "r²SCAN+rVV10", "starting_structure": "a calculated one from the Alexandria database"}, "values": {"filled_shells": {"Hg 5d": {"electrons_per_atom": 10.0, "centre_eV": -6.69, "lower_mark_eV": -7.1, "upper_mark_eV": -5.3}, "Se 4p": {"electrons_per_atom": 5.0, "centre_eV": -2.63, "lower_mark_eV": -6.5, "upper_mark_eV": -0.8}, "S 3p": {"electrons_per_atom": 5.0, "centre_eV": -2.98, "lower_mark_eV": -6.8, "upper_mark_eV": -1.1}}, "states_at_the_fermi_level_per_eV_per_atom": 0.008, "mean_states_per_eV_per_atom_in_ranges_from_the_fermi_level": {"−1.5 to 0 eV": 0.55, "−0.3 to 0 eV": 0.13, "0 to 0.3 eV": 0.004, "0 to 1.5 eV": 0.042}, "shares_at_the_fermi_level_percent": {"Se 4p": 79, "Hg 5d": 13, "S 3p": 6, "the rest": 2}, "states_at_the_fermi_level_per_eV_per_atom_of_its_element": {"Hg 5d": 0.002, "Se 4p": 0.016, "S 3p": 0.005}}, "ground_state": {"method": "r²SCAN+rVV10", "program": "our DFT code", "energy_above_hull_meV_per_atom": 32, "magnetic_order": "none"}, "notes_on_the_results": {"notes": ["Within 1.5 eV of the Fermi level the density of states, per eV and atom and averaged over about 0.1 eV, is highest (0.95) at −1.35 eV. It stays above half of that from −2.88 to −0.68 eV. Within 1.5 eV of the Fermi level it is lowest (0.004) at +0.15 eV.", "The remaining notes are on the crystal's structure and ground state.", "The ground state's bands, in r²SCAN+rVV10, touch or overlap only slightly, and that functional can close a real gap."]}, "run_times": {"this_property": ["Our DFT code, r²SCAN+rVV10 single point with density of states (10 atoms, 10×10×10 k-mesh, 18×18×18 k-mesh for the density of states): 3.0 min on 16 vCPUs (Intel Xeon)."]}}